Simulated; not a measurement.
{"formula": "BaMgCu", "space_group": "I4/mmm", "property": "plasma frequency and Fermi velocity", "method": {"name": "r²SCAN", "program": "The DFT code and BoltzTraP2 26.3.1", "known_error": "In our tests on 28 metals, its plasma frequencies missed the measured ones by 13% in the median and were mostly too high, most of all in the magnets Fe and FeSn, at 1.7 and 2.6 times the measured."}, "notes": ["BoltzTraP2 interpolated the bands from 108 irreducible k-points. The sums over the Fermi surface are at 300 K, without spin–orbit coupling. The plasma frequency is Drude's, unscreened. All electrons are taken to have one mean free path λ, which isn't calculated. Correlations that make electrons heavier are left out."], "values": {"plasma_frequency_eV": 3.68, "rms_fermi_velocity_1e5_m_per_s": 4.49, "resistivity_times_mean_free_path_1e-16_ohm_m2": 17.9, "lowest_plasma_frequency_eV": 2.82, "highest_plasma_frequency_eV": 4.04, "resistivity_times_mean_free_path_along_best_axis_1e-16_ohm_m2": 15.1, "resistivity_times_mean_free_path_along_worst_axis_1e-16_ohm_m2": 28.2}, "structure": {"cell": {"a": 4.389, "c": 19.508}, "sites": [["Ba", "4e", 0, 0, 0.1563], ["Mg", "4c", 0, 0.5, 0], ["Cu", "4e", 0, 0, 0.4191]], "relaxed_in": "r²SCAN", "starting_structure": "a calculated one from the Alexandria database"}, "ground_state": {"method": "r²SCAN", "program": "dft", "energy_above_hull_meV_per_atom": 84, "magnetic_order": "none"}, "notes_on_the_results": {"notes": ["The plasma frequency is 4.04 eV in the ab plane and 2.82 along c, with a root mean square of 3.68. On their own k-mesh, these sums have 0.80 states per eV and atom at the Fermi level.", "The resistivity times λ is 15.1 × 10⁻¹⁶ Ω m² in the ab plane and 28.2 along c, with a harmonic mean of 17.9."]}, "run_times": {"this_property": ["r²SCAN single point with band energies, 2 runs (6 atoms, 243 k-points): 14 s (bands at 108 k-points) and 16 s (bands at 60 k-points) on 4 vCPUs (AMD EPYC).", "r²SCAN single point with band energies (6 atoms, 243 k-points, bands at 320 k-points): 11 s on 16 vCPUs (AMD EPYC).", "BoltzTraP2, band interpolation and Boltzmann transport, 2 runs (6 atoms, 5 bands): 4 s (60 irreducible k-points) and 4 s (108 irreducible k-points) on 4 vCPUs (Intel Xeon).", "Together these used 5.5 vCPU-minutes."]}}